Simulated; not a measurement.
{"formula": "EuSn2Br6", "space_group": "R-3m", "property": "band gap", "method": {"name": "HSE06, without phonons or spin–orbit coupling", "program": "our DFT code", "known_error": "In our tests on three rock-salt chalcogenides of divalent europium, HSE06's gap was 1 to 1.5 eV narrower than the measured one, and we have no test on its other compounds."}, "notes": ["With divalent europium this gap depends on the code: VASP's is usually about 0.3 eV narrower than our DFT code's.", "HSE06 with spin–orbit coupling isn't set up here for magnets.", "Spin–orbit coupling, which is left out, may change this gap.", "Coordinates of k are in the reciprocal axes of the conventional cell.", "The remaining notes are on the crystal's structure and ground state.", "r²SCAN can make the volume of a compound of divalent Eu 5% too small."], "caution": "The crystal's structure or ground state is in some doubt; see the notes after the results.", "structure": {"cell": {"a": 4.368, "c": 55.989}, "sites": [["Eu", "3a", 0, 0, 0], ["Sn", "6c", 0, 0, 0.4446], ["Br", "6c", 0, 0, 0.0821], ["Br", "6c", 0, 0, 0.193], ["Br", "6c", 0, 0, 0.3044]], "relaxed_in": "r²SCAN+rVV10", "starting_structure": "a calculated one, made by putting other elements into a structure from the Materials Project or the Crystallography Open Database and relaxing it with the learned potential PET-OMat"}, "values": {"band_gap_eV": 1.59, "gap_type": "direct", "valence_top_at": "Γ", "conduction_bottom_at": "Γ", "least_direct_gap_eV": 1.59, "band_gap_with_spin_orbit_eV": null}, "ground_state": {"method": "r²SCAN+rVV10", "program": "our DFT code", "energy_above_hull_meV_per_atom": 58, "band_gap_eV": 0.0, "band_gap_with_spin_orbit_eV": 0.0, "magnetic_order": "ferromagnetic", "kind_of_order_is_decided_in_this_method": false}, "notes_on_the_results": {"notes": ["Both edges belong to the majority spin.", "The valence bands are as high at the zone-boundary point k = (0, 0, 1.5), to within 0.01 eV.", "The structure was relaxed as a metal's, since r²SCAN+rVV10 leaves it no gap.", "The remaining notes are on the crystal's structure and ground state.", "The magnetic order is undecided, since the lowest states are too close to rank with confidence.", "r²SCAN puts europium's filled 4f states too high, which often closes a gap, and then makes its magnetic order unreliable. In that functional the crystal's electrons nearly fill whole bands, so the real one may well be a semiconductor.", "Spin–orbit coupling takes the ground state's density of states at the Fermi level from 0.19 to 0.07 per eV per atom.", "r²SCAN+rVV10 can choose the wrong magnetic order in a metal."]}, "run_times": {"this_property": ["Our DFT code, HSE06 single point with band energies (9 atoms, 64 k-points, bands at 4 k-points, spin-polarised): 50 s on 16 vCPUs (AMD EPYC)."]}}